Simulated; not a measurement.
{"formula": "Sn2Ta2O7", "space_group": "Fd-3m", "property": "the gap and the moments in a hybrid functional", "method": {"name": "a hybrid functional, starting from the crystal as relaxed in r²SCAN", "program": "dft", "settings": {"hybrid": "r2SCANh"}, "run_in": "r²SCANh", "as_run": ["The DFT code calculated the crystal as relaxed in r²SCAN, with no atom moved, in r²SCANh, which has 10% exact exchange at every range, with the rest of exchange and correlation from r²SCAN."], "in_general": "Bands and any moments are made self-consistent in the hybrid from the ground state's magnetic order, with atoms held and without spin–orbit coupling. The less a crystal screens, the more exact exchange it needs. In our tests against 125 nonmagnetic solids' measured gaps, HSE06 was mostly nearer where PBE0 gave under 5 eV, which averaged 0.5 too wide. PBE0 was nearer above. Beyond 6.5 eV both fell short. The DFT code gives the levels and the moments, and our own scripts find the band edges among them."}, "notes": ["The DFT code calculated the crystal as relaxed in r²SCAN, with no atom moved, in r²SCANh, which has 10% exact exchange at every range, with the rest of exchange and correlation from r²SCAN."], "structure": {"origin_choice": 2, "cell": {"a": 10.629}, "sites": [["Sn", "16c", 0, 0, 0], ["Ta", "16d", 0.5, 0.5, 0.5], ["O", "8a", 0.125, 0.125, 0.125], ["O", "48f", 0.4377, 0.125, 0.125]], "relaxed_in": "r²SCAN", "starting_structure": "a calculated one from the Materials Project"}, "values": {"band_gap_by_r²SCANh_in_eV": 2.23}, "notes_on_the_results": {"notes": ["Band gap (r²SCANh): 2.23 eV, indirect, from L to Γ. The least direct gap is 2.38 eV, at L. r²SCAN's own gap is 1.65 eV, and its least direct gap is 1.80 eV."]}, "run_times": {"this_calculation": ["r²SCANh single point with band energies (22 atoms, 3×3×3 k-mesh, bands at 3 k-points): 60 s on 16 vCPUs (Intel Xeon)."]}}